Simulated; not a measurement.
{"series": "Mo on Sb's site in different crystals", "what_changes": "the host, in order of its band gap", "about": "These values are gathered from the members' own records, and the series may have further members that aren't given here. A pair of members is compared in the methods that have both. The methods disagree on it if two put it in opposite orders, each by more than any stated margin, and it's otherwise too close to tell if one is within that margin. Signs are counted likewise. A percentage is null where the mean size is within the margin. Agreement between methods doesn't show that they're right.", "quantities": [{"quantity": "formation energy from the elements at 0 K, with the Fermi level in mid-gap, in eV", "methods_and_checks": ["The guest comes from its element at 0 K, and any atom that it replaces returns to its own, so no compound limits their chemical potentials. The Fermi level is in the middle of HSE06's gap, and each method has its own lowest charge there. The elements have r²SCAN's structures and magnetic orders in each method, but for weak moments and moves worth under 0.05 eV, and any change that r²SCAN found in a larger supercell is added in each. Unless it's noted otherwise, the r²SCAN and rev-vdW-DF2 values are VASP's, shifted by our DFT code's difference from it on single points in r²SCAN. The HSE06 value comes from the same code and supercells as its levels, with no dispersion forces. The rev-vdW-DF2 value comes from single points in VASP on r²SCAN's structures and spins, at each charge within 0.5 eV of the lowest in r²SCAN. HSE06's and rev-vdW-DF2's formation energies haven't been checked against measurements."], "members": [{"member": "Sb2Te3 (R-3m)", "note": "HSE06's value rests on elemental Mo, and a hybrid is poorly suited to a metal with partly filled d bands.", "r²SCAN+rVV10": 0.37, "HSE06": 0.05, "rev-vdW-DF2": 1.0}, {"member": "BiSbTe3 (P2/m)", "note": "HSE06's value rests on elemental Mo, and a hybrid is poorly suited to a metal with partly filled d bands.", "r²SCAN+rVV10": 0.51, "HSE06": 0.17, "rev-vdW-DF2": 1.18}, {"member": "Sb2S3 (Pnma)", "note": "The charge in mid-gap is 0 in r²SCAN+rVV10, 0 in HSE06, +1 in rev-vdW-DF2. HSE06's value rests on elemental Mo, and a hybrid is poorly suited to a metal with partly filled d bands.", "r²SCAN+rVV10": -0.12, "HSE06": -0.48, "rev-vdW-DF2": 0.55}], "agreement": {"margin": 0.1, "all methods": {"on_each_member's_sign": {"agree": 1, "disagree": 1, "too_close_to_tell": 1}, "on_each_pair's_order": {"agree": 3, "disagree": 0}}, "HSE06 against r²SCAN+rVV10": {"on_each_member's_sign": {"agree": 2, "disagree": 0, "too_close_to_tell": 1}, "on_each_pair's_order": {"agree": 3, "disagree": 0}, "mean_difference": -0.34, "mean_absolute_difference_as_percent_of_the_mean_size": 102.0, "mean_absolute_difference_in_changes_between_members_as_percent_of_their_mean_size": 6.3}, "rev-vdW-DF2 against r²SCAN+rVV10": {"on_each_member's_sign": {"agree": 2, "disagree": 1}, "on_each_pair's_order": {"agree": 3, "disagree": 0}, "mean_difference": 0.657, "mean_absolute_difference_as_percent_of_the_mean_size": 197.0, "mean_absolute_difference_in_changes_between_members_as_percent_of_their_mean_size": 6.3}}}]}